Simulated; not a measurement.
{"formula": "Co8O2(TeO6)(AsO4)2", "space_group": "P2_1/c", "property": "orbital make-up of the electronic states", "method": {"name": "r²SCAN+U (U = 2.3 eV on Co), with Löwdin's projections of the states", "program": "our DFT code", "known_error": "In our tests on eleven compounds of Cr to Ni, VASP's U, which acts on other orbitals than our DFT code's, gave the d states 1 to 9 points more of the valence edge, in one made the lowest empty state another band's, and moved the d states' centre up by up to 0.4 eV and the anion's p down by up to 0.6 in the five where those were compared, while another choice of orbitals often changes a share by 10 to 60% of itself."}, "notes": ["Our DFT code projects the states on free atoms' orbitals, made orthogonal by Löwdin's method, and our own script averages over energy, so counts and shares are approximate.", "A shell's centre is the mean energy of the middle 80% of its filled states, over all its element's atoms, and its marks are the means around their 10% and 90% points. Its count includes its share of the bonds, so a formally empty shell has one too.", "What a shell has below the lowest energy that is counted, as in the 2s bands of N, O and F, is left out, so its count can be short.", "Energies are from the valence-band top, and states are counted down to −12 eV, or −17 for As 4s and Te 5s. A shell may have gaps between its marks, so its centre is a mean and needn't be a level. Weight in a distant band can pull a mark far out, and the centre too.", "The U lowers the filled states of the shell that it acts on and raises the empty ones, so these figures depend on its size.", "The shares of the highest filled and the lowest empty state are means over any states that are degenerate with them. Those within 0.3 eV can differ, since a flatter band nearby can outweigh that state.", "These states are calculated without spin–orbit coupling, which would split Te 5p.", "The remaining notes are on the crystal's structure and ground state.", "The crystal's structure is within 0.1 Å of space group Cmce.", "In our tests on oxides, the gap in r²SCAN with a U missed measured ones by 0.5 eV on average, and was about as often too wide as too narrow.", "r²SCAN+U can choose the wrong magnetic order, or give one to a crystal that really has none.", "With a U, an order of the d orbitals can distort a crystal far more than it really does."], "caution": "Some of these results are doubtful; see the notes after them.", "structure": {"cell": {"a": 12.238, "b": 8.494, "c": 6.033, "beta": 104.05}, "sites": [["Co", "4e", 0.1153, 0.1268, 0.555], ["Co", "4e", 0.1494, 0.7458, 0.3229], ["Co", "4e", 0.2721, 0.0272, 0.1353], ["Co", "4e", 0.3877, 0.7497, 0.9419], ["As", "4e", 0.3797, 0.1086, 0.6882], ["Te", "2a", 0, 0, 0], ["O", "4e", 0.0172, 0.7274, 0.5099], ["O", "4e", 0.1165, 0.0041, 0.8333], ["O", "4e", 0.1186, 0.0063, 0.2777], ["O", "4e", 0.2619, 0.7181, 0.6285], ["O", "4e", 0.2632, 0.23, 0.6297], ["O", "4e", 0.3717, 0.5054, 0.4127], ["O", "4e", 0.3729, 0.505, 0.9561], ["O", "4e", 0.4929, 0.2273, 0.7467]], "relaxed_in": "r²SCAN+U (U = 2.3 eV on Co)", "starting_structure": "a measured one from the Crystallography Open Database"}, "values": {"filled_shells": {"Co 3d": {"electrons_per_atom": 7.2, "centre_eV": -2.97, "lower_mark_eV": -5.7, "upper_mark_eV": -0.7}, "As 4s": {"electrons_per_atom": 0.5, "centre_eV": -9.95, "lower_mark_eV": -10.1, "upper_mark_eV": -7.4}, "As 4p": {"electrons_per_atom": 1.2, "centre_eV": -6.15, "lower_mark_eV": -7.0, "upper_mark_eV": -3.0}, "Te 5s": {"electrons_per_atom": 0.7, "centre_eV": -11.17, "lower_mark_eV": -11.3, "upper_mark_eV": -8.4}, "Te 5p": {"electrons_per_atom": 1.2, "centre_eV": -7.23, "lower_mark_eV": -7.9, "upper_mark_eV": -4.2}, "O 2p": {"electrons_per_atom": 5.1, "centre_eV": -4.02, "lower_mark_eV": -7.1, "upper_mark_eV": -1.4}}, "shares_within_0.3_eV_of_the_valence_band_top_percent": {"Co 3d": 60, "O 2p": 38, "the rest": 2}, "shares_within_0.3_eV_of_the_conduction_band_bottom_percent": {"O 2p": 29, "Te 5s": 18, "Co 3d": 8, "As 4s": 1, "the rest": 43}, "shares_of_the_highest_filled_state_percent": {"Co 3d": 78, "O 2p": 20, "the rest": 1}, "shares_of_the_lowest_empty_state_percent": {"O 2p": 24, "Te 5s": 16, "Co 3d": 5, "As 4s": 2, "the rest": 53}}, "ground_state": {"method": "r²SCAN+U", "program": "our DFT code", "energy_above_hull_meV_per_atom": 0, "magnetic_order": "antiferromagnetic"}, "notes_on_the_results": {"notes": ["The rest of the states lies in shells that aren't named, such as most elements' outer s, or in no orbital, as between the atoms. At the conduction-band bottom it is so large that the named shells are a poor description. Most metals' empty p shells aren't projected on, so their neighbours' counts and shares take in part of that weight.", "The remaining notes are on the crystal's structure and ground state.", "The crystal's relaxation began in space group Cmce with 54 atoms in the primitive cell, and didn't keep that symmetry.", "The electrons with a U may settle in several states, and this is the lowest that a search found in this cell."]}, "run_times": {"this_property": ["Our DFT code, r²SCAN+U single point with density of states (54 atoms, 45 k-points, 350-point k-mesh for the density of states, spin-polarised): 21 min on 16 vCPUs (AMD EPYC)."]}}